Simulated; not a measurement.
{"formula": "K2NpPuS4", "space_group": "P2/m", "property": "effective masses", "method": {"name": "r²SCAN+rVV10 without spin–orbit coupling or phonons, as the bare bands' conductivity masses, averaged over each edge's carriers at 300 K", "program": "The DFT code and BoltzTraP2 26.3.1", "known_error": "We have no test on magnets or on bands as narrow as its electrons', whose masses depend strongly on the functional, and whose real carriers often hop as small polarons."}, "notes": ["A carrier's mass is the harmonic mean over directions.", "The distance to the next band is the least at one k-point, among the states within 0.1 eV of the edge.", "A density-of-states mass is that of one band with both spins which would hold as many carriers.", "The moments are held in their order, which a real crystal may have lost at 300 K. Another order, even of nearly the same energy, can halve or double a heavy mass.", "Values are capped at 50 mₑ. A heavier mass is only rough, and the interpolation's noise can make it far too light.", "In reality an actinide's 5f bands are much changed by spin–orbit coupling and by correlation, which are left out, so the figures for any edge that is made of them are only a rough guide.", "Coordinates of k are in the reciprocal axes of the conventional cell.", "The remaining notes are on the crystal's structure and ground state.", "A partly filled 5f shell has several states in r²SCAN, and a calculation can end in one that is up to 0.1 eV per atom above the lowest, with another gap and another ranking of the magnetic orders.", "The ground state's moments on neptunium and plutonium are the spins alone, without the orbital moments that spin–orbit coupling brings. The real moments on neptunium and plutonium, and their order, may be quite different, or they may vanish.", "r²SCAN puts the filled 5f levels of neptunium and plutonium too high and the empty ones too low, so the real gap may be much wider than r²SCAN's.", "The ground state's two gaps alone don't show whether spin–orbit coupling has inverted the bands.", "r²SCAN+rVV10 can choose the wrong magnetic order, or give one to a crystal that really has none."], "caution": "Some of these results are doubtful; see the notes after them.", "structure": {"cell": {"a": 7.148, "b": 4.157, "c": 7.628, "beta": 108.3}, "sites": [["K", "1a", 0, 0, 0], ["K", "1e", 0.5, 0.5, 0], ["Np", "1f", 0, 0.5, 0.5], ["Pu", "1g", 0.5, 0, 0.5], ["S", "2m", 0.2362, 0, 0.7073], ["S", "2n", 0.2647, 0.5, 0.2934]], "relaxed_in": "r²SCAN+rVV10", "starting_structure": "a calculated one from the Alexandria database"}, "values": {"electron_mass_mₑ": 8.6, "electron_masses_by_direction_mₑ": {"along b": 3.5, "along a": 20, "normal to the ab plane": "over 50"}, "electron_density_of_states_mass_mₑ": 6.4, "effective_density_of_conduction_states_at_300_K_per_cm3": 4.1e+20, "conduction_bottom_at": "zone-boundary point k = (0, 0.5, 0.5)", "distance_to_the_next_conduction_band_of_its_spin_eV": 0.09, "distance_to_the_conduction_bottom_of_the_other_spin_eV": 0.86, "hole_mass_mₑ": 1.0, "hole_masses_by_direction_mₑ": {"along b": 0.36, "at 5° from a": 4.3, "at 5° from the normal to the ab plane": 35}, "hole_density_of_states_mass_mₑ": 1.5, "effective_density_of_valence_states_at_300_K_per_cm3": 4.4e+19, "valence_top_at": "Γ", "distance_to_the_next_valence_band_of_its_spin_eV": 0.33, "distance_to_the_valence_top_of_the_other_spin_eV": 2.3}, "ground_state": {"method": "r²SCAN+rVV10", "program": "dft", "energy_above_hull_meV_per_atom": 0, "magnetic_order": "ferromagnetic", "kind_of_order_is_decided_in_this_method": false}, "notes_on_the_results": {"notes": ["Electrons, whose edge lies at the zone-boundary point k = (0, 0.5, 0.5): 3.45 mₑ along b, 19.8 along a and 140 normal to the ab plane, with a harmonic mean of 8.63. Their density-of-states mass, that of one band with both spins which would hold as many carriers as all their valleys do, is 6.44 mₑ. At the edge's own wavevector, the next band of its spin lies 0.13 eV higher. Among the states within 0.1 eV of the edge, that vertical distance falls to about 0.09 eV. The other spin's edge lies about 0.86 eV higher.", "HSE06 puts the conduction bottom at zone-boundary point k = (0.5, 0.5, −0.5), so the electrons' masses may differ from these.", "The gap of these bands, 0.27 eV, is well under HSE06's, 1.43, so their edges may be other states than the real ones, or have other shapes.", "The remaining notes are on the crystal's structure and ground state.", "The magnetic order is undecided, since the lowest states are too close to rank with confidence."]}, "run_times": {"this_property": ["r²SCAN+rVV10 single point with band energies, 5 runs (8 atoms, 200 k-points, spin-polarised): from 3.7 min (bands at 75 k-points) to 4.7 min (bands at 320 k-points) on 16 vCPUs (Intel Xeon), summing to 22 min.", "BoltzTraP2, band interpolation and Boltzmann transport (8 atoms, 7 bands, 581 irreducible k-points): 6 s on 4 vCPUs (AMD EPYC).", "Together these used 5.9 vCPU-hours."]}}